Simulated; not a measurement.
{"formula": "HoCuSi", "space_group": "P6_3/mmc", "property": "Bader charges", "method": {"name": "r²SCAN, with Bader's analysis of the density", "program": "our DFT code", "known_error": "In our tests on ten compounds of lanthanides with 4f in the core, our DFT code's charge on the lanthanide was 0.03 to 0.08 e higher than VASP's, and no other element's differed by more."}, "notes": ["A Bader charge is not an oxidation state: in a salt it's usually smaller, and in an alloy it also counts how the atoms share the space.", "Our own script averages the atoms' charges, and gives any maximum of the density on a bond between two like atoms of a non-metal or metalloid to those atoms.", "Electrons between the atoms, as in an electride, count as an atom's unless the density has a maximum there.", "The remaining notes are on the crystal's structure and ground state.", "Ho is calculated as trivalent, with its 4f electrons held in the core, so their moment and levels are left out. Its PAW file is pslibrary's, regenerated with an added f projector that was set by agreement with VASP."], "caution": "The crystal's structure or ground state is in some doubt; see the notes after the results.", "structure": {"cell": {"a": 4.096, "c": 7.502}, "sites": [["Ho", "2a", 0, 0, 0], ["Cu", "2c", "1/3", "2/3", 0.25], ["Si", "2d", "1/3", "2/3", 0.75]], "relaxed_in": "r²SCAN", "starting_structure": "a measured one from the Crystallography Open Database"}, "values": {"mean_charges_e": {"Ho": 1.64, "Cu": -0.61, "Si": -1.03}, "mean_basin_volumes_Å3": {"Ho": 15.9, "Cu": 16.5, "Si": 22.1}}, "ground_state": {"method": "r²SCAN", "program": "our DFT code", "energy_above_hull_meV_per_atom": 0, "magnetic_order_without_4f_moments": "none"}, "notes_on_the_results": {"notes": ["The remaining notes are on the crystal's structure and ground state.", "Learned potentials relaxed some other structures of this formula and put them higher, and DFT didn't calculate them, so one may still be lower."]}, "run_times": {"this_property": ["Our DFT code, r²SCAN single point with Bader charges (6 atoms, 1,008 k-points): 16 s on 4 vCPUs (AMD EPYC)."]}}